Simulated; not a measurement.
{"formula": "Sb2Te2Se", "space_group": "R-3m", "property": "point defect", "of": {"defect": "interstitial Se"}, "method": {"name": "HSE06 supercell at one k-point, with the atoms held where r²SCAN+rVV10 left them after a search in PBEsol, and corrected for its size", "program": "VASP 6.6.1, with our DFT code for the band gap and the permittivities, and pydefect 0.10.1 for the correction", "known_error": "This sort of defect wasn't checked systematically, but donors' levels deeper than 0.1 eV were 0.3 eV from measured ones on average, and anion vacancies' 0.5 eV."}, "notes": ["Charges from 0 to −2 were calculated, in a supercell of 50 atoms whose images lie 11.1 Å apart. There, at one mean-value k-point, away from Γ, VASP relaxed nine defect structures with PBEsol, and then, with r²SCAN+rVV10, the best at each charge that the defect held. A relaxation stops, often at its first step in the second functional, once it is predicted to gain under 4 meV more in the first or 8 meV in the second, and that gain is counted. One that runs out of steps may have up to 50 meV left. The size correction (after Kumagai and Oba) uses a static permittivity of 20 to 151 by axis, from our DFT code's perturbation theory with r²SCAN. That functional gives this crystal a direct gap of only 0.21 eV, so the permittivity is a rough one, from a coarse k-mesh that avoids the points of high symmetry.", "Only its likeliest places were calculated, so a lower one may have been missed. Only the nearest neighbours are listed, so longer bonds may be left out.", "The remaining notes are on the crystal's structure and ground state.", "The ground state's two gaps alone don't show whether spin–orbit coupling has inverted the bands.", "Without spin–orbit coupling, a narrow gap in r²SCAN+rVV10 of a compound of Sb, Te, Hg or Tl can be too wide as well as too narrow.", "With spin–orbit coupling a gap in r²SCAN+rVV10 is usually too narrow, unless the bands are inverted, so it needn't be nearer the real one than the gap without."], "caution": "The crystal's structure or ground state is in some doubt; see the notes after the results.", "values": {"host_band_gap_eV": 0.35, "stable_charges": [0], "further_charges_may_be_stable": true, "transition_levels": []}, "structure": {"cell": {"a": 4.199, "c": 30.499}, "sites": [["Sb", "6c", 0, 0, 0.3919], ["Te", "6c", 0, 0, 0.218], ["Se", "3a", 0, 0, 0]], "relaxed_in": "r²SCAN+rVV10", "starting_structure": "a measured one from the Crystallography Open Database"}, "ground_state": {"method": "r²SCAN+rVV10", "program": "our DFT code", "energy_above_hull_meV_per_atom": 0, "magnetic_order": "none"}, "notes_on_the_results": {"notes": ["VASP then ran HSE06 on one of the defect's structures and on the perfect cell, with the atoms held. Those are the states that were stable in r²SCAN or might become so, and the hybrid hasn't tested any other charge. The valence-band top is the perfect cell's highest level, moved by r²SCAN's step from its k-point to the true top, and the gap of 0.3 eV is HSE06's by our DFT code. These values leave out spin–orbit coupling, which narrows the ground state's gap by 0.11 eV.", "The defect is neutral at every Fermi level, with no level found in the gap. No positive state was found to be stable in the gap. No negative state was found to be stable in the gap.", "Counting from the valence-band top, the study from r²SCAN+rVV10's energies, in the same gap, has no level in the gap.", "At a charge of 0, it has 1 Te at 2.46 Å and 1 Sb at 2.69 Å, and one Te atom has moved 1.0 Å away from it.", "No run was made at a positive charge, since the search stops where PBEsol shows no level of the defect's own for more holes, so such a state isn't ruled out.", "The remaining notes are on the crystal's structure and ground state.", "Learned potentials relaxed some other structures of this formula and put them higher, and DFT didn't calculate them, so one may still be lower."]}, "run_times": {"this_property": ["Our DFT code, r²SCAN single point, 2 runs (5 atoms): 6 s (100 k-points) and 8 s (338 k-points) on 4 vCPUs (AMD EPYC).", "Our DFT code, r²SCAN single point with band energies, 4 runs (5 atoms): from 3 s (121 k-points, bands at 4 k-points) to 10 s (169 k-points, bands at 88 k-points) on 4 vCPUs (AMD EPYC), summing to 22 s.", "Our DFT code, HSE06 single point with band energies, 4 runs (5 atoms, 100 k-points): from 37 s (bands at 3 k-points) to 56 s (bands at 4 k-points) on 16 vCPUs (AMD EPYC), summing to 3.1 min.", "Our DFT code, r²SCAN DFPT permittivity and Born charges with their ground state (5 atoms, 64 k-points): 3.5 min on 4 vCPUs (AMD EPYC).", "Our DFT code, r²SCAN DFPT Γ-point phonons with their ground state (5 atoms, 64 k-points): 4.2 min on 4 vCPUs (AMD EPYC).", "pydefect, finite-size charge corrections, 5 runs: 2 to 3 s each on 4 vCPUs (AMD EPYC), summing to 14 s.", "Its runs, timed or not, include those on the perfect crystal, and the semilocal search for the defect's structures."]}}